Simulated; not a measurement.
{"formula": "BaMn4O8", "space_group": "I4/m", "property": "surface energy and work function", "of": {"face": "(1 2 1)", "termination": "3 O, with Mn at 0.55 Å beneath it as cut"}, "method": {"name": "r²SCAN on a slab", "program": "dft", "known_error": "In our r²SCAN tests on four faces of Fe and Ni, work functions were 0.25 to 1.0 eV too low, and Fe's mean surface energy matched measurement; other magnets' are untested."}, "notes": ["The slab was started in the crystal's magnetic order, and no other was tried at the face.", "The surface stress is rough: in our test on one face of a metal, it went from 0.8 to 1.9 N/m with the mesh and the thickness.", "The moments are sizes, for each element's outermost atoms, however deep those lie. Each is within a sphere whose radius is about 0.4 of its atom's shortest bond, so a change in that bond at the face changes the value by that alone.", "The cut breaks 14.1 Mn–O (1.94 to 2.06 Å) and 10.6 Ba–O (2.82 to 3.22 Å) bonds per nm², for the two new faces together.", "The slab's atoms weren't shaken in DFT, so any distortion that orders the orbitals at the face may have been missed. In our tests with a U on six faces whose ions have a choice of orbitals, shaking lowered two surface energies, by 12 and 23%.", "The slab is bare and stoichiometric. A learned potential (PET-OMat) chose its cut and starting positions, from which r²SCAN relaxed it, with its middle held. A reconstruction may have been missed, and no other thickness was tried.", "The remaining notes are on the crystal's structure and ground state.", "Without a U, r²SCAN can turn an insulating oxide or halide with moments into a metal.", "r²SCAN can give a metal moments that are too large, or that the real one lacks, and can choose the wrong order."], "caution": "Some of these results are doubtful; see the notes after them.", "structure": {"cell": {"a": 9.586, "c": 3.087}, "sites": [["Ba", "2a", 0, 0, 0], ["Mn", "8h", 0.1519, 0.3358, 0], ["O", "8h", 0.0419, 0.6667, 0], ["O", "8h", 0.3058, 0.6506, 0]], "relaxed_in": "r²SCAN", "starting_structure": "a calculated one from the Materials Project", "slab": {"atoms": 130, "thickness_A": 12.5, "surface_cell": {"a": 10.07, "b": 11.4, "gamma": 99.6}}}, "values": {"surface_energy_J_per_m2": 0.66, "work_function_eV": 4.24, "tensile_surface_stress_averaged_over_directions_N_per_m": 1.9, "outer_atoms_move_out_from_slab_middle_A": {"O": {"least": -0.14, "greatest": -0.01}}, "moment_within_spheres_of_topmost_atoms_μB": {"Mn": 3.08}, "their_moment_within_spheres_in_the_crystal_μB": {"Mn": 2.93}}, "ground_state": {"method": "r²SCAN", "program": "dft", "energy_above_hull_meV_per_atom": 61, "magnetic_order": "antiferromagnetic"}, "notes_on_the_results": {"notes": ["Relaxed in a learned potential, the crystal itself gains a little by distorting, which may have lowered this surface energy by up to 0.03 J/m².", "In r²SCAN+U (U = 1.7 eV on Mn) the crystal is a metal. Here it's relaxed and cut without the U, which our slabs keep only for closed shells, or for magnets with a clear gap. The slab's d or f electrons may still have settled in other orbitals than the crystal's, which isn't checked directly.", "The remaining notes are on the crystal's structure and ground state.", "The crystal's relaxation began in space group C2/m with 13 atoms in the primitive cell, and ended within 0.03 Å of the higher symmetry of space group I4/m.", "Another structure of this formula, one from the Materials Project in space group P1, lies 37 meV per atom below the crystal."]}, "run_times": {"this_property": ["The learned potential PET-OMat, first guess at the structure, which DFT may not use (26 atoms): 11 s on 4 vCPUs (AMD EPYC).", "The learned potential PET-OMat, screening and relaxations of candidate slabs, 5 runs: from 12 s (at most 96 atoms) to 5.9 min (at most 154 atoms, 7 faces) on 16 vCPUs, summing to 11 min.", "r²SCAN relaxation in a fixed cell, 3 runs (spin-polarised, cell with vacuum, 7 steps): from 2.6 min (52 atoms, 36 k-points) to 5.9 min (104 atoms, 16 k-points) on 16 vCPUs (AMD EPYC), summing to 14 min.", "r²SCAN single point, 6 runs (spin-polarised): from 82 s (26 atoms, 720 k-points) to 6.5 min (104 atoms, 36 k-points, cell with vacuum) on 16 vCPUs (AMD EPYC), summing to 21 min.", "r²SCAN single point with band energies (104 atoms, 36 k-points, bands at 14 k-points, spin-polarised, cell with vacuum): 8.2 min on 16 vCPUs (AMD EPYC).", "Together these used 15 vCPU-hours.", "These runs were for 3 cuts of its faces together."]}}